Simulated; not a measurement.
{"formula": "Y10NiCd3", "space_group": "P6_3/mmc", "property": "electric field gradients and quadrupole couplings", "method": {"name": "r²SCAN", "program": "our DFT code", "known_error": "In our tests on 74 crystals, 83 quadrupole couplings of various elements lay typically 10% from the measured ones, and within 25% four times in five, though small ones can be far off."}, "notes": ["The gradients are for atoms at rest. Vzz is the tensor's principal value of largest size. A coupling is the size of eQVzz/h, for the isotope's tabulated quadrupole moment Q (Stone, IAEA, INDC(NDS)-0833, 2021). A site's number counts its element's sites in the structure's order.", "The gradient at Ni is less sure than the known error says. In our repeats of gradients over 0.3 × 10²¹ V/m² that passed our other checks, our DFT code's and VASP's sizes differed by over a quarter at 17 of 48 sites of Ni and 12 of 44 of Ir, against 4% of all others."], "caution": "Some of these results are doubtful; see the notes after them.", "structure": {"cell": {"a": 9.72, "c": 9.67}, "sites": [["Y", "2a", 0, 0, 0], ["Y", "6h", 0.5441, 0.0882, 0.25], ["Y", "12k", 0.2104, 0.4208, 0.0651], ["Ni", "2c", "1/3", "2/3", 0.25], ["Cd", "6h", 0.884, 0.768, 0.25]], "relaxed_in": "r²SCAN", "starting_structure": "a calculated one from the Materials Project"}, "values": {"sites": {"Y1": {"Vzz_1e21_V_per_m2": -5.17, "asymmetry": 0.0}, "Y2": {"Vzz_1e21_V_per_m2": 0.59, "asymmetry": 0.04}, "Y3": {"Vzz_1e21_V_per_m2": -4.99, "asymmetry": 0.41}, "Ni": {"Vzz_1e21_V_per_m2": 10.3, "asymmetry": 0.0, "Vzz_axis": "along c", "isotope": "61Ni", "quadrupole_coupling_size_MHz": 40.2, "highest_NQR_line_MHz": 20.1}, "Cd": {"Vzz_1e21_V_per_m2": 5.86, "asymmetry": 0.32}}}, "ground_state": {"method": "r²SCAN", "program": "our DFT code", "energy_above_hull_meV_per_atom": 0, "magnetic_order": "none"}, "notes_on_the_results": {"notes": ["By Löwdin's projections, Ni's d orbitals hold 8.84 electrons, and dxy + dx²−y² − (dxz + dyz)/2 − dz² is +0.05, with z along the axis of Vzz. These counts move charge from anions to cations, so they compare only between sites with like neighbours, and to about 0.03 electron. A positive imbalance makes Vzz more positive, but uneven p orbitals, which aren't counted, often outweigh it.", "At Y1, Y2, Y3 and Cd, a coarser mesh of k-points may change the gradient by up to a quarter, or by 0.04 × 10²¹ V/m² where it is small."]}, "run_times": {"this_property": ["Our DFT code, r²SCAN single point with electric field gradients, 2 runs (28 atoms): 21 s (5×5×5 k-mesh) and 36 s (162 k-points) on 16 vCPUs (AMD EPYC).", "Our DFT code, r²SCAN single point (28 atoms, 5×5×5 k-mesh): 30 s on 16 vCPUs (AMD EPYC).", "Together these used 23 vCPU-minutes."]}}